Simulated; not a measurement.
{"formula": "Zr3InN", "space_group": "R-3c", "property": "optical response and colour of a metal", "method": {"name": "r²SCAN", "program": "dft", "known_error": "In our tests on 21 metals, its reflectance near 633 nm missed the measured one by 4 percentage points in the median, but by 19 to 28 in copper, TiN and AuAl₂, and in an earlier test by 38 in VN."}, "notes": ["The spectrum is that of independent particles, without local fields or spin–orbit coupling. The free electrons' damping isn't calculated, but taken as 0.1 eV. The transitions between bands are smeared by 0.1 eV, and their lifetimes, which would smooth peaks and dips, are left out.", "A reflectance is a flat surface's at normal incidence, and the colour is that of its mirror reflection in daylight. They and ε are means over polarisations. The film is free-standing and has that mean ε, and the sunlight is AM1.5G. The sphere is far smaller than the wavelength, and a value for a range is a mean over photon energy. The dip is the lowest clear local minimum from 390 to 750 nm, and its place is only rough.", "The lowest plasmon is taken as the first energy at which ε₁ rises through zero with an ε₂ under 2, or under 5 if that zero is sharp. The strongest peak of energy loss can lie far higher. Over 8 eV ε₁ often grazes zero, so the plasmon can be many eV wide, and another zero could have counted. Its energy hasn't been tested against measurement."], "structure": {"cell": {"a": 6.461, "c": 15.208}, "sites": [["Zr", "18e", 0.4722, 0, 0.25], ["In", "6a", 0, 0, 0.25], ["N", "6b", 0, 0, 0]], "relaxed_in": "r²SCAN", "starting_structure": "a calculated one from the Alexandria database"}, "values": {"unscreened_plasma_energy_of_free_electrons_eV": 1.86, "least_unscreened_plasma_energy_over_polarisations_eV": 1.79, "polarisation_of_plasmon_and_onset": "along c", "lowest_plasmon_eV": 16.41, "interband_onset_eV": null, "reflectance_percent": {"450 nm": 52, "550 nm": 51, "633 nm": 45, "650 nm": 46}, "permittivity_at_633_nm": {"ε1": 7.1, "ε2": 16}, "dip_in_reflectance": {"wavelength_nm": 620, "reflectance_percent": 45}, "interband_ε2": {"0.5 eV": 68, "0.75 eV": 41, "1 eV": 34, "1.25 eV": 26, "1.5 eV": 20, "2 eV": 16, "3 eV": 18, "5 eV": 6.8}, "colour_CIELAB": {"L*": 76, "a*": -6, "b*": -3, "C*": 6}, "sunlight_absorbed_by_an_opaque_piece_percent": 46, "daylight_through_a_10_nm_film_percent": 21, "width_of_hyperbolic_range_eV": 0.0, "absorption_of_a_small_sphere_in_water_um2_per_um3": {"400 to 700 nm": 12, "700 to 1350 nm": 5.6}, "mean_interband_ε2_from_800_to_2500_nm": 35}, "ground_state": {"method": "r²SCAN", "program": "dft", "energy_above_hull_meV_per_atom": 93, "magnetic_order": "none"}, "notes_on_the_results": {"notes": ["The free electrons' plasma energy is 1.86 eV (1.8 across c and 2.0 along c). The plasmon is given for light polarised along c, where the crystal conducts best. That polarisation's ε₁ first rises through zero at 0.11 eV, but with an ε₂ of 285 that is too damped to count as a plasmon. The lowest zero that is sharp, or has little loss, is the plasmon at 16.41 eV.", "Up to 8 eV, the mean ε₂ of the transitions between bands has local peaks of 26 at 2.4 eV and 8.9 at 6.4 eV. For light polarised along c, the ε₂ of the transitions between bands is already over 1 at 0.3 eV, the lowest energy that is looked at, so no onset is given. A clear window, in which it stays under 1 just above the plasmon, is looked for only where the plasmon lies under 5 eV.", "At 633 nm, depending on the polarisation, it reflects 46% across c and 44% along c, a contrast of 3 points by the unrounded values.", "Between 0.5 and 5 eV, a small sphere of it in water absorbs with its most prominent peak at 1.92 eV, where its cross-section for each volume is 9.2 μm² per μm³ and ε is 5.6 + 14i for the polarisation that absorbs most. By 5 eV that cross-section has risen further, to 67. The sphere's plasmon needs ε₁ near −3.5 and a small ε₂.", "From 1.01 eV to 1.68 eV, ε₁ is negative for one polarisation and positive for another, and that is the widest of several such stretches. But to count as hyperbolic it has to be larger in size than ε₂ in both, and no such range is 0.05 eV wide. Within that stretch it comes nearest at 1.36 eV, where ε is 5.7 + 22i across c and −4.8 + 26i along c.", "The remaining notes are on the crystal's structure and ground state.", "The crystal lies 93 meV per atom above another structure of this formula, one built by analogy with a form of Zr₃AlN, in space group Cmcm."]}, "run_times": {"this_property": ["r²SCAN single point with independent-particle optics (10 atoms, 7×7×7 k-mesh, 139 bands, k·p interpolation between the k-points): 1.7 min on 4 vCPUs (Intel Xeon)."]}}